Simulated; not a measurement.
{"material": "amorphous Ti₀.₈Mg₀.₂O₁.₈ on GaN", "family": "amorphous insulators on GaN and silicon carbide", "design": {"channel": "GaN", "host": "Ti", "guest": "Mg", "share": 0.2, "nitrogen": 0}, "what": "one periodic stack of amorphous Ti₀.₈Mg₀.₂O₁.₈ and GaN(0001), with two interfaces", "formula": "Ga120Mg8Ti32H18N120O81", "method": "Quenched from the melt with the learned potential PET-MAD, and partly relaxed in r²SCAN with the channel's inner planes held. The barriers use this stack's line-up, HSE06 edges for the channel, and dielectric-dependent PBE0 edges for the vibrating glass. The channel is two mirrored halves, whose backs are capped with hydrogen and face each other across a gap.", "check_against_measurements": {"summary": "Barriers for holes were compared with 18 photoemission values from three groups, mostly of simple oxides on GaN. A change of insulator within one group's values was 0.63 eV off, against 1.03 eV for predicting no change, but among the metal oxides alone it was hardly better than predicting no change. Barriers for electrons failed the same check (1.6 eV off, no better than no change), and oxynitrides, the interface's own dipole and the other properties are unchecked.", "properties": {"barrier for holes": {"bar": "missed, with an error in a change of 0.63 eV, where 0.5 was allowed and predicting no change gives 1.03", "least_change_taken_as_resolved": "0.65 eV"}}, "failed": {"barrier for electrons": "an error in a change of 1.63 eV, against a bar of 0.50 and 1.60 for predicting no change"}}, "known_limit": "Against 12 measured cases on GaN and SiC, ten of this method's conduction edges were within about 0.8 eV, as often high as low. MgO's was about 3 eV too low, and that of an oxide of Al and Ti 1.5 eV too high. So a change in the barrier for electrons between insulators was no better than predicting none.", "caveats": ["By our own rule, a cell is partly crystallised if its cations' strongest Bragg peak is over half a perfect crystal's. Glassy ones have 0.15 to 0.4 of it, and some lie between.", "The hybrid's gaps of these glasses can miss those of real films by about 2 eV either way. Silica's is 9.9 eV against a measured 8.9 (Afanas'ev and Stesmans, 2000), and MgO's barriers on GaN are 2.3 eV for holes and 0.1 for electrons, against a measured 1.2 and 2.8 (Supardan and colleagues, 2019)."], "against_photoemission": "This very pair wasn't compared. In the check's TiO₂ on GaN, the insulator's conduction edge over the channel's valence edge is 0.53 eV above one group's measured value, and the barrier for holes is 0.34 eV above one group's measured value. This design may miss by another amount.", "quench_ps": 13.8, "partly_crystallised": false, "strongest_bragg_peak_of_the_cations": 0.428, "barriers_ev": {"electrons": 0.848, "holes": 0.95}, "r2scan_gap_at_one_k_point_ev": 2.273, "largest_force_left_ev_angstrom": 0.103, "structure_from_learned_potential": {"lattice_angstrom": [[9.567, 5.524, 0.0], [-9.567, 5.524, 0.0], [0.0, 0.0, 45.797]], "sites_fractional": [["Ga", 0.0018, 0.5083, 0.6115], ["Ga", 0.169, 0.8374, 0.6126], ["Ga", 0.9956, 0.002, 0.6143], ["Ga", 0.1694, 0.3391, 0.6135], ["Ga", 0.3341, 0.6717, 0.6106], ["Ga", 0.3286, 0.1672, 0.6145], ["Ga", 0.5, 0.5055, 0.6123], ["Ga", 0.6681, 0.8374, 0.6116], ["Ga", 0.5017, 0.0066, 0.6094], ["Ga", 0.6684, 0.3362, 0.6119], ["Ga", 0.8297, 0.6691, 0.6121], ["Ga", 0.8311, 0.1682, 0.6123], ["N", 0.169, 0.673, 0.5973], ["N", 0.332, 0.0051, 0.598], ["N", 0.1644, 0.1691, 0.5999], ["N", 0.332, 0.5026, 0.5981], ["N", 0.5014, 0.8383, 0.5983], ["N", 0.497, 0.3341, 0.6005], ["N", 0.6649, 0.6698, 0.5974], ["N", 0.8343, 0.004, 0.598], ["N", 0.6688, 0.1713, 0.5969], ["N", 0.8331, 0.5042, 0.5978], ["N", 0.0005, 0.8373, 0.6002], ["N", 0.0011, 0.3375, 0.6002], ["Ga", 0.167, 0.6677, 0.5553], ["Ga", 0.3325, 0.0008, 0.5557], ["Ga", 0.1663, 0.1667, 0.5567], ["Ga", 0.333, 0.4998, 0.5557], ["Ga", 0.5006, 0.8338, 0.5555], ["Ga", 0.4992, 0.3329, 0.5567], ["Ga", 0.6664, 0.6669, 0.5555], ["Ga", 0.8339, 0.0006, 0.5558], ["Ga", 0.6676, 0.1677, 0.5551], ["Ga", 0.8332, 0.5006, 0.5557], ["Ga", 0.0001, 0.834, 0.5566], ["Ga", 0.0004, 0.3337, 0.5565], ["N", 0.0, 0.5, 0.542], ["N", 0.1667, 0.8333, 0.542], ["N", 0.0, 0.0, 0.542], ["N", 0.1667, 0.3333, 0.542], ["N", 0.3333, 0.6667, 0.542], ["N", 0.3333, 0.1667, 0.542], ["N", 0.5, 0.5, 0.542], ["N", 0.6667, 0.8333, 0.542], ["N", 0.5, 0.0, 0.542], ["N", 0.6667, 0.3333, 0.542], ["N", 0.8333, 0.6667, 0.542], ["N", 0.8333, 0.1667, 0.542], ["Ga", 0.0, 0.5, 0.4992], ["Ga", 0.1667, 0.8333, 0.4992], ["Ga", 0.0, 0.0, 0.4992], ["Ga", 0.1667, 0.3333, 0.4992], ["Ga", 0.3333, 0.6667, 0.4992], ["Ga", 0.3333, 0.1667, 0.4992], ["Ga", 0.5, 0.5, 0.4992], ["Ga", 0.6667, 0.8333, 0.4992], ["Ga", 0.5, 0.0, 0.4992], ["Ga", 0.6667, 0.3333, 0.4992], ["Ga", 0.8333, 0.6667, 0.4992], ["Ga", 0.8333, 0.1667, 0.4992], ["N", 0.1667, 0.6667, 0.4853], ["N", 0.3333, 1.0, 0.4853], ["N", 0.1667, 0.1667, 0.4853], ["N", 0.3333, 0.5, 0.4853], ["N", 0.5, 0.8333, 0.4853], ["N", 0.5, 0.3333, 0.4853], ["N", 0.6667, 0.6667, 0.4853], ["N", 0.8333, 1.0, 0.4853], ["N", 0.6667, 0.1667, 0.4853], ["N", 0.8333, 0.5, 0.4853], ["N", 0.0, 0.8333, 0.4853], ["N", 1.0, 0.3333, 0.4853], ["Ga", 0.1667, 0.6667, 0.4425], ["Ga", 0.3333, 1.0, 0.4425], ["Ga", 0.1667, 0.1667, 0.4425], ["Ga", 0.3333, 0.5, 0.4425], ["Ga", 0.5, 0.8333, 0.4425], ["Ga", 0.5, 0.3333, 0.4425], ["Ga", 0.6667, 0.6667, 0.4425], ["Ga", 0.8333, 1.0, 0.4425], ["Ga", 0.6667, 0.1667, 0.4425], ["Ga", 0.8333, 0.5, 0.4425], ["Ga", 0.0, 0.8333, 0.4425], ["Ga", 1.0, 0.3333, 0.4425], ["N", 0.0, 0.5, 0.4285], ["N", 0.1667, 0.8333, 0.4285], ["N", 0.0, 0.0, 0.4285], ["N", 0.1667, 0.3333, 0.4285], ["N", 0.3333, 0.6667, 0.4285], ["N", 0.3333, 0.1667, 0.4285], ["N", 0.5, 0.5, 0.4285], ["N", 0.6667, 0.8333, 0.4285], ["N", 0.5, 0.0, 0.4285], ["N", 0.6667, 0.3333, 0.4285], ["N", 0.8333, 0.6667, 0.4285], ["N", 0.8333, 0.1667, 0.4285], ["Ga", 0.0, 0.5, 0.3858], ["Ga", 0.1667, 0.8333, 0.3858], ["Ga", 0.0, 0.0, 0.3858], ["Ga", 0.1667, 0.3333, 0.3858], ["Ga", 0.3333, 0.6667, 0.3858], ["Ga", 0.3333, 0.1667, 0.3858], ["Ga", 0.5, 0.5, 0.3858], ["Ga", 0.6667, 0.8333, 0.3858], ["Ga", 0.5, 0.0, 0.3858], ["Ga", 0.6667, 0.3333, 0.3858], ["Ga", 0.8333, 0.6667, 0.3858], ["Ga", 0.8333, 0.1667, 0.3858], ["N", 0.1667, 0.6667, 0.3718], ["N", 0.3333, 1.0, 0.3718], ["N", 0.1667, 0.1667, 0.3718], ["N", 0.3333, 0.5, 0.3718], ["N", 0.5, 0.8333, 0.3718], ["N", 0.5, 0.3333, 0.3718], ["N", 0.6667, 0.6667, 0.3718], ["N", 0.8333, 1.0, 0.3718], ["N", 0.6667, 0.1667, 0.3718], ["N", 0.8333, 0.5, 0.3718], ["N", 0.0, 0.8333, 0.3718], ["N", 1.0, 0.3333, 0.3718], ["H", 0.3333, 1.0, 0.3496], ["H", 0.1667, 0.1667, 0.3496], ["H", 0.3333, 0.5, 0.3496], ["H", 0.5, 0.8333, 0.3496], ["H", 0.6667, 0.6667, 0.3496], ["H", 0.6667, 0.1667, 0.3496], ["H", 0.8333, 0.5, 0.3496], ["H", 0.0, 0.8333, 0.3496], ["H", 1.0, 0.3333, 0.3496], ["Ga", 0.0003, 0.4959, 0.9997], ["Ga", 0.1594, 0.8248, 0.998], ["Ga", 0.0002, 0.9955, 0.0009], ["Ga", 0.1626, 0.3291, 0.0003], ["Ga", 0.3348, 0.6665, 0.9994], ["Ga", 0.332, 0.1678, 0.0017], ["Ga", 0.5028, 0.4982, 0.9987], ["Ga", 0.6635, 0.8294, 0.0008], ["Ga", 0.5009, 0.9973, 0.0002], ["Ga", 0.6648, 0.3294, 0.9998], ["Ga", 0.8301, 0.6644, 0.0001], ["Ga", 0.8303, 0.1652, 0.0016], ["N", 0.1663, 0.6638, 0.0136], ["N", 0.3289, 0.9955, 0.0117], ["N", 0.164, 0.1638, 0.0151], ["N", 0.3335, 0.4969, 0.0122], ["N", 0.4987, 0.8311, 0.015], ["N", 0.5006, 0.3329, 0.0147], ["N", 0.6645, 0.6637, 0.0147], ["N", 0.8328, 0.9971, 0.0132], ["N", 0.6635, 0.1646, 0.0152], ["N", 0.8329, 0.4976, 0.0127], ["N", 0.9982, 0.8291, 0.0144], ["N", 0.9986, 0.3308, 0.0152], ["Ga", 0.1668, 0.6665, 0.0562], ["Ga", 0.3325, 0.9987, 0.0558], ["Ga", 0.1662, 0.1665, 0.0571], ["Ga", 0.3339, 0.4998, 0.0558], ["Ga", 0.4998, 0.833, 0.0569], ["Ga", 0.5007, 0.334, 0.0568], ["Ga", 0.6663, 0.666, 0.0568], ["Ga", 0.8333, 0.9995, 0.0565], ["Ga", 0.666, 0.1666, 0.0571], ["Ga", 0.8335, 0.4996, 0.0561], ["Ga", 0.0001, 0.8326, 0.0566], ["Ga", 0.0001, 0.3334, 0.0571], ["N", 0.0, 0.5, 0.0707], ["N", 0.1667, 0.8333, 0.0707], ["N", 0.0, 0.0, 0.0707], ["N", 0.1667, 0.3333, 0.0707], ["N", 0.3333, 0.6667, 0.0707], ["N", 0.3333, 0.1667, 0.0707], ["N", 0.5, 0.5, 0.0707], ["N", 0.6667, 0.8333, 0.0707], ["N", 0.5, 0.0, 0.0707], ["N", 0.6667, 0.3333, 0.0707], ["N", 0.8333, 0.6667, 0.0707], ["N", 0.8333, 0.1667, 0.0707], ["Ga", 0.0, 0.5, 0.1134], ["Ga", 0.1667, 0.8333, 0.1134], ["Ga", 0.0, 0.0, 0.1134], ["Ga", 0.1667, 0.3333, 0.1134], ["Ga", 0.3333, 0.6667, 0.1134], ["Ga", 0.3333, 0.1667, 0.1134], ["Ga", 0.5, 0.5, 0.1134], ["Ga", 0.6667, 0.8333, 0.1134], ["Ga", 0.5, 0.0, 0.1134], ["Ga", 0.6667, 0.3333, 0.1134], ["Ga", 0.8333, 0.6667, 0.1134], ["Ga", 0.8333, 0.1667, 0.1134], ["N", 0.1667, 0.6667, 0.1274], ["N", 0.3333, 1.0, 0.1274], ["N", 0.1667, 0.1667, 0.1274], ["N", 0.3333, 0.5, 0.1274], ["N", 0.5, 0.8333, 0.1274], ["N", 0.5, 0.3333, 0.1274], ["N", 0.6667, 0.6667, 0.1274], ["N", 0.8333, 1.0, 0.1274], ["N", 0.6667, 0.1667, 0.1274], ["N", 0.8333, 0.5, 0.1274], ["N", 0.0, 0.8333, 0.1274], ["N", 1.0, 0.3333, 0.1274], ["Ga", 0.1667, 0.6667, 0.1701], ["Ga", 0.3333, 1.0, 0.1701], ["Ga", 0.1667, 0.1667, 0.1701], ["Ga", 0.3333, 0.5, 0.1701], ["Ga", 0.5, 0.8333, 0.1701], ["Ga", 0.5, 0.3333, 0.1701], ["Ga", 0.6667, 0.6667, 0.1701], ["Ga", 0.8333, 1.0, 0.1701], ["Ga", 0.6667, 0.1667, 0.1701], ["Ga", 0.8333, 0.5, 0.1701], ["Ga", 0.0, 0.8333, 0.1701], ["Ga", 1.0, 0.3333, 0.1701], ["N", 0.0, 0.5, 0.1841], ["N", 0.1667, 0.8333, 0.1841], ["N", 0.0, 0.0, 0.1841], ["N", 0.1667, 0.3333, 0.1841], ["N", 0.3333, 0.6667, 0.1841], ["N", 0.3333, 0.1667, 0.1841], ["N", 0.5, 0.5, 0.1841], ["N", 0.6667, 0.8333, 0.1841], ["N", 0.5, 0.0, 0.1841], ["N", 0.6667, 0.3333, 0.1841], ["N", 0.8333, 0.6667, 0.1841], ["N", 0.8333, 0.1667, 0.1841], ["Ga", 0.0, 0.5, 0.2268], ["Ga", 0.1667, 0.8333, 0.2268], ["Ga", 0.0, 0.0, 0.2268], ["Ga", 0.1667, 0.3333, 0.2268], ["Ga", 0.3333, 0.6667, 0.2268], ["Ga", 0.3333, 0.1667, 0.2268], ["Ga", 0.5, 0.5, 0.2268], ["Ga", 0.6667, 0.8333, 0.2268], ["Ga", 0.5, 0.0, 0.2268], ["Ga", 0.6667, 0.3333, 0.2268], ["Ga", 0.8333, 0.6667, 0.2268], ["Ga", 0.8333, 0.1667, 0.2268], ["N", 0.1667, 0.6667, 0.2408], ["N", 0.3333, 1.0, 0.2408], ["N", 0.1667, 0.1667, 0.2408], ["N", 0.3333, 0.5, 0.2408], ["N", 0.5, 0.8333, 0.2408], ["N", 0.5, 0.3333, 0.2408], ["N", 0.6667, 0.6667, 0.2408], ["N", 0.8333, 1.0, 0.2408], ["N", 0.6667, 0.1667, 0.2408], ["N", 0.8333, 0.5, 0.2408], ["N", 0.0, 0.8333, 0.2408], ["N", 1.0, 0.3333, 0.2408], ["H", 0.3333, 1.0, 0.2631], ["H", 0.1667, 0.1667, 0.2631], ["H", 0.3333, 0.5, 0.2631], ["H", 0.5, 0.8333, 0.2631], ["H", 0.6667, 0.6667, 0.2631], ["H", 0.6667, 0.1667, 0.2631], ["H", 0.8333, 0.5, 0.2631], ["H", 0.0, 0.8333, 0.2631], ["H", 1.0, 0.3333, 0.2631], ["O", 0.4506, 0.3497, 0.8548], ["O", 0.8215, 0.687, 0.9604], ["O", 0.1906, 0.539, 0.696], ["Ti", 0.3351, 0.9196, 0.8351], ["Mg", 0.4894, 0.5419, 0.8798], ["Ti", 0.8188, 0.9863, 0.9041], ["O", 0.7622, 0.8281, 0.7013], ["O", 0.0207, 0.6457, 0.7003], ["Ti", 0.404, 0.4337, 0.7778], ["O", 0.7342, 0.4114, 0.7563], ["O", 0.633, 0.3009, 0.9599], ["O", 0.1706, 0.2359, 0.8689], ["Ti", 0.0581, 0.2174, 0.7359], ["Mg", 0.1717, 0.6424, 0.9353], ["O", 0.3367, 0.7824, 0.8564], ["O", 0.7981, 0.7427, 0.7598], ["O", 0.8046, 0.3459, 0.7007], ["Ti", 0.1466, 0.4738, 0.7775], ["O", 0.9681, 0.1529, 0.6983], ["O", 0.0361, 0.9929, 0.9606], ["O", 0.7095, 0.8919, 0.7974], ["O", 0.6583, 0.5537, 0.9028], ["O", 0.2088, 0.8514, 0.6529], ["O", 0.9807, 0.4146, 0.8007], ["Ti", 0.716, 0.5553, 0.7755], ["O", 0.3261, 0.6685, 0.6511], ["O", 0.3952, 0.3603, 0.9087], ["Mg", 0.7574, 0.8371, 0.8373], ["Mg", 0.0219, 0.4923, 0.7225], ["Ti", 0.9493, 0.909, 0.7751], ["O", 0.4949, 0.5345, 0.6518], ["O", 0.9847, 0.0238, 0.6547], ["O", 0.3731, 0.2541, 0.7691], ["Ti", 0.6625, 0.6751, 0.9357], ["O", 0.1243, 0.293, 0.9607], ["O", 0.6591, 0.9964, 0.9162], ["Ti", 0.3952, 0.6777, 0.8346], ["Ti", 0.1357, 0.3801, 0.8758], ["Ti", 0.3423, 0.5479, 0.6757], ["O", 0.6654, 0.0257, 0.6981], ["O", 0.8202, 0.1883, 0.9623], ["O", 0.4933, 0.1618, 0.9181], ["Ti", 0.8103, 0.308, 0.7764], ["Ti", 0.8864, 0.4102, 0.8383], ["Mg", 0.626, 0.7341, 0.7349], ["O", 0.2963, 0.5211, 0.8609], ["O", 0.3512, 0.8399, 0.9161], ["O", 0.2056, 0.2134, 0.7111], ["O", 0.3449, 0.6908, 0.9595], ["O", 0.9221, 0.6108, 0.9136], ["O", 0.2021, 0.3472, 0.6551], ["O", 0.4457, 0.861, 0.8088], ["O", 0.8037, 0.1464, 0.6523], ["Ti", 0.6999, 0.2013, 0.6762], ["Ti", 0.1318, 0.1791, 0.6758], ["O", 0.5407, 0.4985, 0.9583], ["O", 0.1194, 0.4516, 0.9109], ["Ti", 0.4938, 0.8261, 0.9357], ["O", 0.4907, 0.6391, 0.6992], ["O", 0.5323, 0.7005, 0.9131], ["O", 0.1548, 0.6001, 0.7558], ["O", 0.5549, 0.6978, 0.8462], ["Ti", 0.4949, 0.9673, 0.7221], ["Ti", 0.9699, 0.3219, 0.9373], ["O", 0.0169, 0.5558, 0.6501], ["Ti", 0.6585, 0.6505, 0.6765], ["Ti", 0.3214, 0.2236, 0.8779], ["Ti", 0.7955, 0.9793, 0.6793], ["Ti", 0.1566, 0.6774, 0.6761], ["O", 0.1166, 0.8505, 0.9027], ["O", 0.9784, 0.591, 0.8516], ["O", 0.3429, 0.8733, 0.6988], ["O", 0.7284, 0.2993, 0.8116], ["O", 0.4104, 0.0976, 0.8116], ["O", 0.9372, 0.88, 0.814], ["Ti", 0.2974, 0.9698, 0.9049], ["Ti", 0.5967, 0.9402, 0.7829], ["O", 0.5714, 0.4625, 0.8013], ["O", 0.6366, 0.8002, 0.961], ["O", 0.2906, 0.1326, 0.6561], ["O", 0.4275, 0.0228, 0.7527], ["O", 0.798, 0.6548, 0.6515], ["Ti", 0.3253, 0.0758, 0.776], ["O", 0.9858, 0.1518, 0.9169], ["O", 0.8678, 0.6106, 0.7995], ["O", 0.1329, 0.9599, 0.7699], ["O", 0.9745, 0.334, 0.8567], ["O", 0.3396, 0.0439, 0.8674], ["O", 0.688, 0.8441, 0.6514], ["O", 0.544, 0.8551, 0.7457], ["O", 0.218, 0.3647, 0.7588], ["Ti", 0.6572, 0.16, 0.9354], ["O", 0.3289, 0.2145, 0.9624], ["O", 0.1142, 0.7784, 0.9585], ["O", 0.504, 0.0463, 0.649], ["O", 0.5175, 0.1489, 0.6999], ["O", 0.0186, 0.48, 0.9599], ["Mg", 0.565, 0.3084, 0.8288], ["O", 0.6974, 0.3363, 0.6512], ["Ti", 0.9678, 0.7309, 0.8288], ["Ti", 0.4798, 0.313, 0.9386], ["Mg", 0.8412, 0.5225, 0.6742], ["O", 0.5369, 0.5434, 0.7533], ["O", 0.8302, 0.7075, 0.8564], ["Ti", 0.804, 0.5627, 0.8816], ["O", 0.8376, 0.8318, 0.9171], ["O", 0.8135, 0.9794, 0.8674], ["O", 0.7072, 0.1266, 0.7696], ["O", 0.7313, 0.3962, 0.861], ["O", 0.8149, 0.2848, 0.9152], ["O", 0.227, 0.0996, 0.9132], ["O", 0.675, 0.525, 0.6985], ["Mg", 0.6316, 0.3491, 0.7183], ["Ti", 0.9781, 0.7739, 0.9329], ["O", 0.5315, 0.9936, 0.9608], ["Ti", 0.1317, 0.1485, 0.9398], ["Ti", 0.3633, 0.0207, 0.6715], ["O", 0.1607, 0.8354, 0.8228], ["O", 0.9759, 0.329, 0.7483], ["O", 0.9654, 0.0687, 0.7581], ["O", 0.3274, 0.5451, 0.7998]]}, "structure_after_r2scan": {"lattice_angstrom": [[9.567, 5.524, 0.0], [-9.567, 5.524, 0.0], [0.0, 0.0, 45.797]], "sites_fractional": [["Ga", 0.0043, 0.5083, 0.6116], ["Ga", 0.172, 0.8375, 0.613], ["Ga", 0.9983, 0.0026, 0.6142], ["Ga", 0.1719, 0.3392, 0.6135], ["Ga", 0.3369, 0.672, 0.611], ["Ga", 0.3307, 0.1668, 0.6146], ["Ga", 0.5027, 0.5057, 0.6125], ["Ga", 0.6709, 0.8377, 0.612], ["Ga", 0.5042, 0.0068, 0.6096], ["Ga", 0.6712, 0.3364, 0.6122], ["Ga", 0.8325, 0.6694, 0.6123], ["Ga", 0.8338, 0.1682, 0.6124], ["N", 0.1718, 0.6733, 0.5975], ["N", 0.3346, 0.0054, 0.5982], ["N", 0.1671, 0.1696, 0.5998], ["N", 0.335, 0.5033, 0.5983], ["N", 0.5041, 0.8386, 0.5985], ["N", 0.4995, 0.3343, 0.6007], ["N", 0.6675, 0.6701, 0.5976], ["N", 0.8366, 0.0041, 0.598], ["N", 0.6714, 0.1717, 0.5971], ["N", 0.8357, 0.5045, 0.5979], ["N", 0.0035, 0.8378, 0.6003], ["N", 0.0037, 0.3378, 0.6002], ["Ga", 0.1673, 0.6679, 0.5555], ["Ga", 0.3328, 0.0008, 0.5558], ["Ga", 0.1667, 0.1668, 0.5567], ["Ga", 0.3333, 0.5, 0.5559], ["Ga", 0.5009, 0.8339, 0.5557], ["Ga", 0.4996, 0.333, 0.5569], ["Ga", 0.6668, 0.667, 0.5557], ["Ga", 0.834, 0.0006, 0.5559], ["Ga", 0.6679, 0.1678, 0.5553], ["Ga", 0.8335, 0.5007, 0.5558], ["Ga", 0.0005, 0.8341, 0.5568], ["Ga", 0.0007, 0.3338, 0.5566], ["N", 0.0, 0.5, 0.542], ["N", 0.1667, 0.8333, 0.542], ["N", 0.0, 0.0, 0.542], ["N", 0.1667, 0.3333, 0.542], ["N", 0.3333, 0.6667, 0.542], ["N", 0.3333, 0.1667, 0.542], ["N", 0.5, 0.5, 0.542], ["N", 0.6667, 0.8333, 0.542], ["N", 0.5, 0.0, 0.542], ["N", 0.6667, 0.3333, 0.542], ["N", 0.8333, 0.6667, 0.542], ["N", 0.8333, 0.1667, 0.542], ["Ga", 0.0, 0.5, 0.4992], ["Ga", 0.1667, 0.8333, 0.4992], ["Ga", 0.0, 0.0, 0.4992], ["Ga", 0.1667, 0.3333, 0.4992], ["Ga", 0.3333, 0.6667, 0.4992], ["Ga", 0.3333, 0.1667, 0.4992], ["Ga", 0.5, 0.5, 0.4992], ["Ga", 0.6667, 0.8333, 0.4992], ["Ga", 0.5, 0.0, 0.4992], ["Ga", 0.6667, 0.3333, 0.4992], ["Ga", 0.8333, 0.6667, 0.4992], ["Ga", 0.8333, 0.1667, 0.4992], ["N", 0.1667, 0.6667, 0.4853], ["N", 0.3333, 1.0, 0.4853], ["N", 0.1667, 0.1667, 0.4853], ["N", 0.3333, 0.5, 0.4853], ["N", 0.5, 0.8333, 0.4853], ["N", 0.5, 0.3333, 0.4853], ["N", 0.6667, 0.6667, 0.4853], ["N", 0.8333, 1.0, 0.4853], ["N", 0.6667, 0.1667, 0.4853], ["N", 0.8333, 0.5, 0.4853], ["N", 0.0, 0.8333, 0.4853], ["N", 1.0, 0.3333, 0.4853], ["Ga", 0.1667, 0.6667, 0.4425], ["Ga", 0.3333, 1.0, 0.4425], ["Ga", 0.1667, 0.1667, 0.4425], ["Ga", 0.3333, 0.5, 0.4425], ["Ga", 0.5, 0.8333, 0.4425], ["Ga", 0.5, 0.3333, 0.4425], ["Ga", 0.6667, 0.6667, 0.4425], ["Ga", 0.8333, 1.0, 0.4425], ["Ga", 0.6667, 0.1667, 0.4425], ["Ga", 0.8333, 0.5, 0.4425], ["Ga", 0.0, 0.8333, 0.4425], ["Ga", 1.0, 0.3333, 0.4425], ["N", 0.0, 0.5, 0.4285], ["N", 0.1667, 0.8333, 0.4285], ["N", 0.0, 0.0, 0.4285], ["N", 0.1667, 0.3333, 0.4285], ["N", 0.3333, 0.6667, 0.4285], ["N", 0.3333, 0.1667, 0.4285], ["N", 0.5, 0.5, 0.4285], ["N", 0.6667, 0.8333, 0.4285], ["N", 0.5, 0.0, 0.4285], ["N", 0.6667, 0.3333, 0.4285], ["N", 0.8333, 0.6667, 0.4285], ["N", 0.8333, 0.1667, 0.4285], ["Ga", 0.0, 0.5, 0.3858], ["Ga", 0.1667, 0.8333, 0.3858], ["Ga", 0.0, 0.0, 0.3858], ["Ga", 0.1667, 0.3333, 0.3858], ["Ga", 0.3333, 0.6667, 0.3858], ["Ga", 0.3333, 0.1667, 0.3858], ["Ga", 0.5, 0.5, 0.3858], ["Ga", 0.6667, 0.8333, 0.3858], ["Ga", 0.5, 0.0, 0.3858], ["Ga", 0.6667, 0.3333, 0.3858], ["Ga", 0.8333, 0.6667, 0.3858], ["Ga", 0.8333, 0.1667, 0.3858], ["N", 0.1667, 0.6667, 0.3718], ["N", 0.3333, 1.0, 0.3718], ["N", 0.1667, 0.1667, 0.3718], ["N", 0.3333, 0.5, 0.3718], ["N", 0.5, 0.8333, 0.3718], ["N", 0.5, 0.3333, 0.3718], ["N", 0.6667, 0.6667, 0.3718], ["N", 0.8333, 1.0, 0.3718], ["N", 0.6667, 0.1667, 0.3718], ["N", 0.8333, 0.5, 0.3718], ["N", 0.0, 0.8333, 0.3718], ["N", 1.0, 0.3333, 0.3718], ["H", 0.3333, 1.0, 0.3496], ["H", 0.1667, 0.1667, 0.3496], ["H", 0.3333, 0.5, 0.3496], ["H", 0.5, 0.8333, 0.3496], ["H", 0.6667, 0.6667, 0.3496], ["H", 0.6667, 0.1667, 0.3496], ["H", 0.8333, 0.5, 0.3496], ["H", 0.0, 0.8333, 0.3496], ["H", 1.0, 0.3333, 0.3496], ["Ga", 0.9997, 0.4948, 0.9996], ["Ga", 0.1588, 0.8238, 0.9986], ["Ga", 0.0004, 0.9945, 0.0009], ["Ga", 0.1621, 0.3278, 0.0003], ["Ga", 0.3339, 0.6654, 0.9994], ["Ga", 0.3315, 0.1673, 0.0022], ["Ga", 0.503, 0.497, 0.9985], ["Ga", 0.6622, 0.8279, 0.0006], ["Ga", 0.5005, 0.9958, 0.0003], ["Ga", 0.6635, 0.3279, 0.9997], ["Ga", 0.8294, 0.6637, 0.0001], ["Ga", 0.83, 0.1645, 0.0017], ["N", 0.1657, 0.6625, 0.0138], ["N", 0.3289, 0.9948, 0.0119], ["N", 0.1631, 0.1628, 0.0152], ["N", 0.3335, 0.4959, 0.012], ["N", 0.498, 0.8297, 0.015], ["N", 0.5005, 0.3323, 0.0147], ["N", 0.6639, 0.6627, 0.0146], ["N", 0.8324, 0.996, 0.013], ["N", 0.6632, 0.1636, 0.0152], ["N", 0.8321, 0.4966, 0.0126], ["N", 0.9974, 0.8281, 0.0145], ["N", 0.9984, 0.3299, 0.0151], ["Ga", 0.1667, 0.6662, 0.0562], ["Ga", 0.3325, 0.9986, 0.0559], ["Ga", 0.1659, 0.1665, 0.0572], ["Ga", 0.3339, 0.4997, 0.0557], ["Ga", 0.4996, 0.8328, 0.0569], ["Ga", 0.5008, 0.3342, 0.0568], ["Ga", 0.6661, 0.6659, 0.0567], ["Ga", 0.8332, 0.9993, 0.0564], ["Ga", 0.666, 0.1666, 0.057], ["Ga", 0.8333, 0.4995, 0.0559], ["Ga", 0.9998, 0.8325, 0.0567], ["Ga", 0.0001, 0.3334, 0.057], ["N", 0.0, 0.5, 0.0707], ["N", 0.1667, 0.8333, 0.0707], ["N", 0.0, 0.0, 0.0707], ["N", 0.1667, 0.3333, 0.0707], ["N", 0.3333, 0.6667, 0.0707], ["N", 0.3333, 0.1667, 0.0707], ["N", 0.5, 0.5, 0.0707], ["N", 0.6667, 0.8333, 0.0707], ["N", 0.5, 0.0, 0.0707], ["N", 0.6667, 0.3333, 0.0707], ["N", 0.8333, 0.6667, 0.0707], ["N", 0.8333, 0.1667, 0.0707], ["Ga", 0.0, 0.5, 0.1134], ["Ga", 0.1667, 0.8333, 0.1134], ["Ga", 0.0, 0.0, 0.1134], ["Ga", 0.1667, 0.3333, 0.1134], ["Ga", 0.3333, 0.6667, 0.1134], ["Ga", 0.3333, 0.1667, 0.1134], ["Ga", 0.5, 0.5, 0.1134], ["Ga", 0.6667, 0.8333, 0.1134], ["Ga", 0.5, 0.0, 0.1134], ["Ga", 0.6667, 0.3333, 0.1134], ["Ga", 0.8333, 0.6667, 0.1134], ["Ga", 0.8333, 0.1667, 0.1134], ["N", 0.1667, 0.6667, 0.1274], ["N", 0.3333, 1.0, 0.1274], ["N", 0.1667, 0.1667, 0.1274], ["N", 0.3333, 0.5, 0.1274], ["N", 0.5, 0.8333, 0.1274], ["N", 0.5, 0.3333, 0.1274], ["N", 0.6667, 0.6667, 0.1274], ["N", 0.8333, 1.0, 0.1274], ["N", 0.6667, 0.1667, 0.1274], ["N", 0.8333, 0.5, 0.1274], ["N", 0.0, 0.8333, 0.1274], ["N", 1.0, 0.3333, 0.1274], ["Ga", 0.1667, 0.6667, 0.1701], ["Ga", 0.3333, 1.0, 0.1701], ["Ga", 0.1667, 0.1667, 0.1701], ["Ga", 0.3333, 0.5, 0.1701], ["Ga", 0.5, 0.8333, 0.1701], ["Ga", 0.5, 0.3333, 0.1701], ["Ga", 0.6667, 0.6667, 0.1701], ["Ga", 0.8333, 1.0, 0.1701], ["Ga", 0.6667, 0.1667, 0.1701], ["Ga", 0.8333, 0.5, 0.1701], ["Ga", 0.0, 0.8333, 0.1701], ["Ga", 1.0, 0.3333, 0.1701], ["N", 0.0, 0.5, 0.1841], ["N", 0.1667, 0.8333, 0.1841], ["N", 0.0, 0.0, 0.1841], ["N", 0.1667, 0.3333, 0.1841], ["N", 0.3333, 0.6667, 0.1841], ["N", 0.3333, 0.1667, 0.1841], ["N", 0.5, 0.5, 0.1841], ["N", 0.6667, 0.8333, 0.1841], ["N", 0.5, 0.0, 0.1841], ["N", 0.6667, 0.3333, 0.1841], ["N", 0.8333, 0.6667, 0.1841], ["N", 0.8333, 0.1667, 0.1841], ["Ga", 0.0, 0.5, 0.2268], ["Ga", 0.1667, 0.8333, 0.2268], ["Ga", 0.0, 0.0, 0.2268], ["Ga", 0.1667, 0.3333, 0.2268], ["Ga", 0.3333, 0.6667, 0.2268], ["Ga", 0.3333, 0.1667, 0.2268], ["Ga", 0.5, 0.5, 0.2268], ["Ga", 0.6667, 0.8333, 0.2268], ["Ga", 0.5, 0.0, 0.2268], ["Ga", 0.6667, 0.3333, 0.2268], ["Ga", 0.8333, 0.6667, 0.2268], ["Ga", 0.8333, 0.1667, 0.2268], ["N", 0.1667, 0.6667, 0.2408], ["N", 0.3333, 1.0, 0.2408], ["N", 0.1667, 0.1667, 0.2408], ["N", 0.3333, 0.5, 0.2408], ["N", 0.5, 0.8333, 0.2408], ["N", 0.5, 0.3333, 0.2408], ["N", 0.6667, 0.6667, 0.2408], ["N", 0.8333, 1.0, 0.2408], ["N", 0.6667, 0.1667, 0.2408], ["N", 0.8333, 0.5, 0.2408], ["N", 0.0, 0.8333, 0.2408], ["N", 1.0, 0.3333, 0.2408], ["H", 0.3333, 1.0, 0.2631], ["H", 0.1667, 0.1667, 0.2631], ["H", 0.3333, 0.5, 0.2631], ["H", 0.5, 0.8333, 0.2631], ["H", 0.6667, 0.6667, 0.2631], ["H", 0.6667, 0.1667, 0.2631], ["H", 0.8333, 0.5, 0.2631], ["H", 0.0, 0.8333, 0.2631], ["H", 1.0, 0.3333, 0.2631], ["O", 0.4505, 0.3504, 0.8531], ["O", 0.819, 0.6864, 0.9605], ["O", 0.1978, 0.5372, 0.6956], ["Ti", 0.3486, 0.9278, 0.8354], ["Mg", 0.4943, 0.546, 0.8793], ["Ti", 0.815, 0.9838, 0.9037], ["O", 0.7723, 0.83, 0.7012], ["O", 0.0307, 0.6464, 0.7007], ["Ti", 0.421, 0.4403, 0.7781], ["O", 0.7477, 0.4141, 0.7565], ["O", 0.6288, 0.2963, 0.96], ["O", 0.1731, 0.2462, 0.8705], ["Ti", 0.0726, 0.2196, 0.736], ["Mg", 0.1665, 0.6415, 0.9357], ["O", 0.3637, 0.8005, 0.8575], ["O", 0.8196, 0.7441, 0.7589], ["O", 0.8133, 0.3484, 0.7008], ["Ti", 0.1609, 0.4748, 0.7773], ["O", 0.9786, 0.1485, 0.6989], ["O", 0.0372, 0.9904, 0.9606], ["O", 0.702, 0.8772, 0.797], ["O", 0.6674, 0.5655, 0.9014], ["O", 0.2156, 0.8511, 0.653], ["O", 0.9941, 0.4185, 0.8005], ["Ti", 0.7317, 0.5591, 0.7754], ["O", 0.3332, 0.6704, 0.6514], ["O", 0.4099, 0.3673, 0.9076], ["Mg", 0.768, 0.8409, 0.8359], ["Mg", 0.0314, 0.4912, 0.7223], ["Ti", 0.9757, 0.9096, 0.7733], ["O", 0.5007, 0.5345, 0.6521], ["O", 0.9894, 0.0245, 0.6545], ["O", 0.3959, 0.2606, 0.7686], ["Ti", 0.6603, 0.6723, 0.9358], ["O", 0.1229, 0.2906, 0.9608], ["O", 0.6546, 0.9929, 0.9161], ["Ti", 0.4092, 0.6879, 0.8342], ["Ti", 0.1399, 0.3918, 0.8751], ["Ti", 0.352, 0.5493, 0.6758], ["O", 0.6764, 0.0292, 0.6979], ["O", 0.819, 0.1857, 0.9623], ["O", 0.4897, 0.1528, 0.919], ["Ti", 0.824, 0.3099, 0.777], ["Ti", 0.8967, 0.4225, 0.8375], ["Mg", 0.6418, 0.7394, 0.7353], ["O", 0.301, 0.5319, 0.8602], ["O", 0.3444, 0.8388, 0.917], ["O", 0.2205, 0.2245, 0.7106], ["O", 0.3406, 0.6879, 0.9596], ["O", 0.9301, 0.616, 0.9137], ["O", 0.2068, 0.3468, 0.6548], ["O", 0.4473, 0.8586, 0.8078], ["O", 0.8117, 0.1482, 0.6524], ["Ti", 0.7081, 0.2044, 0.6761], ["Ti", 0.1423, 0.1808, 0.6755], ["O", 0.5406, 0.4956, 0.9581], ["O", 0.12, 0.4502, 0.9112], ["Ti", 0.489, 0.8214, 0.9357], ["O", 0.4996, 0.6416, 0.6994], ["O", 0.5283, 0.6977, 0.9132], ["O", 0.1689, 0.5997, 0.7553], ["O", 0.564, 0.6999, 0.8464], ["Ti", 0.5095, 0.9705, 0.7213], ["Ti", 0.9672, 0.3194, 0.9371], ["O", 0.0216, 0.5546, 0.6503], ["Ti", 0.6666, 0.6526, 0.6767], ["Ti", 0.3243, 0.2299, 0.8774], ["Ti", 0.8076, 0.9815, 0.6787], ["Ti", 0.1634, 0.6757, 0.6757], ["O", 0.1153, 0.8645, 0.9044], ["O", 0.9932, 0.6012, 0.8525], ["O", 0.3527, 0.8776, 0.699], ["O", 0.7399, 0.3064, 0.8115], ["O", 0.4277, 0.1039, 0.812], ["O", 0.951, 0.8857, 0.812], ["Ti", 0.3006, 0.975, 0.9052], ["Ti", 0.6016, 0.9393, 0.7823], ["O", 0.5858, 0.4691, 0.8014], ["O", 0.6313, 0.7959, 0.9611], ["O", 0.2941, 0.1318, 0.6562], ["O", 0.4567, 0.0333, 0.7534], ["O", 0.8049, 0.6555, 0.6517], ["Ti", 0.3503, 0.0839, 0.7757], ["O", 0.9808, 0.1463, 0.9177], ["O", 0.8796, 0.6095, 0.8008], ["O", 0.1599, 0.962, 0.769], ["O", 0.9744, 0.3388, 0.8569], ["O", 0.3402, 0.0472, 0.8676], ["O", 0.6939, 0.8439, 0.6516], ["O", 0.5559, 0.8578, 0.7448], ["O", 0.2319, 0.3638, 0.7596], ["Ti", 0.6557, 0.1543, 0.9357], ["O", 0.3271, 0.2142, 0.9632], ["O", 0.1116, 0.7763, 0.9594], ["O", 0.5103, 0.0461, 0.6492], ["O", 0.5267, 0.1517, 0.6997], ["O", 0.0164, 0.4772, 0.9599], ["Mg", 0.5764, 0.316, 0.8289], ["O", 0.704, 0.3382, 0.6514], ["Ti", 0.9805, 0.7378, 0.8291], ["Ti", 0.4752, 0.3052, 0.9388], ["Mg", 0.8491, 0.5245, 0.6745], ["O", 0.5543, 0.5508, 0.7538], ["O", 0.8454, 0.7207, 0.8562], ["Ti", 0.8148, 0.5735, 0.8814], ["O", 0.8349, 0.8343, 0.918], ["O", 0.815, 0.9782, 0.8668], ["O", 0.7274, 0.1271, 0.7718], ["O", 0.7406, 0.409, 0.8602], ["O", 0.8128, 0.2823, 0.9153], ["O", 0.2384, 0.1137, 0.9138], ["O", 0.6834, 0.5272, 0.6988], ["Mg", 0.6399, 0.351, 0.7188], ["Ti", 0.9797, 0.7782, 0.9338], ["O", 0.5309, 0.99, 0.9612], ["Ti", 0.1278, 0.1474, 0.9396], ["Ti", 0.37, 0.0206, 0.6718], ["O", 0.1736, 0.8407, 0.8236], ["O", 0.9899, 0.329, 0.7482], ["O", 0.9849, 0.0686, 0.7582], ["O", 0.3426, 0.548, 0.7992]]}, "definitions": "The barrier for holes is the channel's valence edge less the insulator's, and that for electrons is the insulator's conduction edge less the channel's. By our own rule, the glass's valence edge passes over one filled level for every 20 anions, which in oxides usually puts it 0.2 to 0.7 eV under the highest, and with nitrogen can put it further. Its conduction edge passes over up to as many empty levels that are spread over fewer than ten atoms.", "run_times": ["r²SCAN and HSE06 on the channel's crystal (4 atoms): 11 s on 16 vCPUs (Intel Xeon).", "melt, quench and vibrations of the glass with PET-MAD, 6 runs (112 atoms): 972 to 2,424 s each on 4 vCPUs (AMD EPYC, Intel Xeon).", "r²SCAN relaxation of the glass in the DFT code, 6 runs (112 atoms): 148 to 806 s each on 16 vCPUs (AMD EPYC).", "levels of the glass in the DFT code, once with HSE06 and twice with dielectric-dependent PBE0, 6 runs (112 atoms): 353 to 775 s each on 16 vCPUs (AMD EPYC, Intel Xeon).", "melt and quench of the insulator on the channel with PET-MAD, 10 runs (289 atoms): 907 to 1,509 s each on 16 vCPUs (AMD EPYC, Intel Xeon).", "r²SCAN relaxation of the stack in the DFT code, 10 runs (379 atoms): 307 to 1,224 s each on 16 vCPUs (AMD EPYC, Intel Xeon)."]}